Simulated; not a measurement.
{"formula": "Si", "space_group": "Fd-3m", "property": "a dopant's or impurity's charge states, levels and formation energy", "of": {"defect": "Ba on Si's site"}, "series": ["Guests on Si's site in Si (Fd-3m)", "Ba on Si's site in different crystals"], "results": {"r²SCAN": {"method": {"name": "r²SCAN supercell at one k-point, searched from several starting structures in PBEsol, corrected for its size, and set against HSE06's band edges, with the energies of the states that are stable or nearly so from a larger supercell of 128 atoms at four k-points", "program": "VASP 6.6.1 for the supercells and the alignment of the band edges, and our DFT code for the host's permittivities, gap in HSE06 and competing phases, with our own scripts for the search, the relaxations and the size correction", "known_error": "As it's run here, against 16 measured levels of s and p elements on a site (12 in Si or Ge), this method was 0.09 eV off on average, or 7% of the gap (34% at worst), where guessing mid-gap is 31% off. That passed our mark. It gave no value for 2 more. The tests of the method as it's run here weren't blind: the calculation, and our rules for which values count, were refined after results on those cases had been seen, though nothing was fitted to them. Formation energies were checked only for 8 interstitial 3d metals in Si, and were 0.43 eV (16%) from measured ones on average, and mostly too low.", "formation_energies": "They are VASP's, all lowered by 0.03 eV, which is our DFT code's difference from it on single points at a charge of 0, each with its own elements. That is because VASP's PAW files here are lighter."}, "values": {"host_band_gap_in_HSE06_eV": 1.14, "stable_charges": [1, 0, -1], "further_charges_may_be_stable": true, "transition_levels": [{"charges": "+1/0", "above_valence_band_eV": 0.55, "below_conduction_band_eV": 0.6}, {"charges": "0/-1", "above_valence_band_eV": 0.83, "below_conduction_band_eV": 0.31}], "formation_energy_with_fermi_level_at_valence_band_top_eV": {"+1": 4.35, "0": 4.89, "-1": 5.73, "-2": 6.94}, "formation_energy_with_fermi_level_in_mid_gap_eV": 4.89, "growth_for_these_energies": {"favours_the_defect": "most", "chemical_potentials_from_elements_at_0_K_eV": {"Ba": -1.35, "Si": 0.0}, "in_equilibrium_with": ["solid BaSi₂ from the Materials Project"]}, "unpaired_electrons": {"+1": 1, "0": 0, "-1": 1}, "capture_of_a_carrier": {"check_of_the_relaxation_energy": {"method": "r²SCAN in VASP, on its own structures, corrected for each cell's size", "in_the_first_supercell_at_one_k_point_eV": 0.13, "in_128_atoms_with_four_k_points_eV": 0.07, "note": "With those four the defect's level is a partly filled band, which can hide a real Jahn–Teller distortion, so that cell's value may itself be too low."}, "doubt": "In r²SCAN a larger supercell with four k-points makes the relaxation energy 46% lower. With those four the defect's level is a partly filled band, which can hide a real Jahn–Teller distortion, so that cell's value may itself be too low. Neither cell's value is known to be right. This capture's own is the first cell's, so it and the distance, Huang–Rhys factor, barrier and emission that go with it can't be trusted. The zero-phonon line doesn't depend on it.", "charge_before": 1, "captures": "electron", "zero_phonon_line_eV": 0.6, "relaxation_energy_eV": 0.13, "mean_phonon_energy_meV": 39, "huang_rhys_factor": null, "classical_barrier_to_nonradiative_capture_eV": null, "emission_peak_if_radiative_eV": null, "emission_width_at_300_K_eV": null}}, "bader_charges": {"method": "Bader's partition of r²SCAN's density in our DFT code, on VASP's structures and spins, in units of e. They are usually much smaller than formal charges.", "doubt": "For this defect, or for many in silicon, our DFT code warned of the partition, or left some electrons in basins without a nucleus. So all these charges may be far off.", "by_the_cell's_charge": {"+2": {"guest": 1.26, "atom_that_it_replaces": 0.0, "nearest_neighbours": [{"element": "Si", "count": 7, "mean_charge": -0.31, "in_the_perfect_crystal": 0.0}]}, "+1": {"guest": 1.13, "atom_that_it_replaces": 0.0, "nearest_neighbours": [{"element": "Si", "count": 10, "mean_charge": -0.2, "in_the_perfect_crystal": 0.0}]}, "0": {"guest": 1.09, "atom_that_it_replaces": 0.0, "nearest_neighbours": [{"element": "Si", "count": 10, "mean_charge": -0.17, "in_the_perfect_crystal": 0.0}]}, "−1": {"guest": 1.11, "atom_that_it_replaces": 0.0, "nearest_neighbours": [{"element": "Si", "count": 10, "mean_charge": -0.14, "in_the_perfect_crystal": 0.0}]}}}, "second_code": {"method": "Our DFT code repeated the stable states in r²SCAN as single points on VASP's structures and spins, with its own PAW files and its own energies of the elements. It then searched each for a lower electronic state, with the spin free and the atoms held. The structures, the band edges, any change in a larger supercell and any hydrogen-like estimate are taken from the first calculation, so those aren't checked.", "levels_above_valence_band": {"(+1/0)": {"VASP_eV": 0.55, "dft_eV": 0.54, "difference_as_percent_of_the_gap": -0.7}, "(0/−1)": {"VASP_eV": 0.83, "dft_eV": 0.82, "difference_as_percent_of_the_gap": -1.0}}, "formation_energy_from_the_elements_in_mid_gap": {"VASP_eV": 3.57, "dft_eV": 3.54, "difference_as_percent": -0.8}, "search_by_charge": {"+2": "It found no state more than 0.05 eV lower.", "+1": "It found no state more than 0.05 eV lower.", "0": "It found no state more than 0.05 eV lower.", "−1": "It found no state more than 0.05 eV lower."}}, "g0w0": {"method": "Our DFT code ran G₀W₀ from r²SCAN, without spin–orbit coupling, on the host's own cell, with a k-mesh of 5×5×5, and on the defect's closed shells, with the supercell's 54 sites and one k-point. A closed shell's quasiparticle gives the level with the atoms held, and our own code corrects that for the cell's size, taking its charge as a point. VASP's energy of the relaxation that follows is added where an electron leaves, and subtracted where one arrives. A level that takes several electrons at once is the mean of its steps. These levels weren't converged in the cell's size or checked against measurements, and a d or f level can depend strongly on the functional from which G₀W₀ starts.", "host's_gap_eV": 1.29, "levels": {"(+1/0)": {"r²SCAN's_level_as_percent_of_HSE06's_gap": 48, "G₀W₀'s_level_above_its_valence_band_eV": 0.59, "as_percent_of_its_gap": 45, "steps": [{"from_charge": 0, "to_charge": 1, "G₀W₀'s_level_with_the_atoms_held_eV": 0.35, "r²SCAN's_relaxation_energy_eV": 0.08, "change_in_a_larger_supercell_eV": 0.16}]}, "(0/−1)": {"r²SCAN's_level_as_percent_of_HSE06's_gap": 73, "G₀W₀'s_level_above_its_valence_band_eV": 0.94, "as_percent_of_its_gap": 73, "steps": [{"from_charge": 0, "to_charge": -1, "G₀W₀'s_level_with_the_atoms_held_eV": 1.28, "r²SCAN's_relaxation_energy_eV": 0.12, "change_in_a_larger_supercell_eV": -0.21}]}}}}, "HSE06": {"method": {"name": "HSE06 supercell at one k-point, with the atoms relaxed from where r²SCAN left them after a search in PBEsol, and corrected for its size, with r²SCAN's changes of energy in a larger supercell of 128 atoms at four k-points", "program": "Our DFT code, after the semilocal runs in VASP 6.6.1, with our own scripts for the search, the relaxations and the size correction", "known_error": "As it's run here, against 18 measured levels of s and p elements on a site (13 in Si or Ge), this method was 0.08 eV off on average, or 9% of the gap (36% at worst), and mostly too high, where guessing mid-gap is 32% off. That passed our mark. The tests of the method as it's run here weren't blind: the calculation, and our rules for which values count, were refined after results on those cases had been seen, though nothing was fitted to them."}, "values": {"host_band_gap_eV": 1.14, "stable_charges": [1, 0, -1], "transition_levels": [{"charges": "+1/0", "above_valence_band_eV": 0.45, "below_conduction_band_eV": 0.69}, {"charges": "0/-1", "above_valence_band_eV": 0.79, "below_conduction_band_eV": 0.35}]}}, "DD-RSH-CAM": {"method": {"name": "DD-RSH-CAM supercell at one k-point, with the atoms relaxed from where r²SCAN left them after a search in PBEsol, and corrected for its size, with r²SCAN's changes of energy in a larger supercell of 128 atoms at four k-points", "program": "Our DFT code, after the semilocal runs in VASP 6.6.1, with our own scripts for the search, the relaxations and the size correction", "known_error": "As it's run here, against 16 measured levels of s and p elements on a site (13 in Si or Ge), this method was 0.10 eV off on average, or 10% of the gap (42% at worst), and mostly too high, where guessing mid-gap is 31% off. That passed our mark. It gave no value for 2 more. The tests of the method as it's run here weren't blind: the calculation, and our rules for which values count, were refined after results on those cases had been seen, though nothing was fitted to them."}, "values": {"host_band_gap_eV": 1.09, "stable_charges": [1, 0, -1, -2], "transition_levels": [{"charges": "+1/0", "above_valence_band_eV": 0.43, "below_conduction_band_eV": 0.66}, {"charges": "0/-1", "above_valence_band_eV": 0.75, "below_conduction_band_eV": 0.34}, {"charges": "-1/-2", "above_valence_band_eV": 1.08, "below_conduction_band_eV": 0.01}]}}}, "formation_energy_from_the_elements_in_mid_gap": {"about": "The guest comes from its element at 0 K, and any atom that it replaces returns to its own, so no compound limits their chemical potentials. The Fermi level is in the middle of HSE06's gap, and each method has its own lowest charge there. The elements have r²SCAN's structures and magnetic orders in each method, but for weak moments and moves worth under 0.05 eV, and any change that r²SCAN found in a larger supercell is added in each. Unless it's noted otherwise, the r²SCAN and rev-vdW-DF2 values are VASP's, shifted by our DFT code's difference from it on single points in r²SCAN. The HSE06 value comes from the same code and supercells as its levels, with no dispersion forces. The rev-vdW-DF2 value comes from single points in VASP on r²SCAN's structures and spins, at each charge within 0.5 eV of the lowest in r²SCAN. HSE06's and rev-vdW-DF2's formation energies haven't been checked against measurements.", "r²SCAN": {"program": "VASP, shifted towards our DFT code", "charge": 0, "energy_eV": 3.54}, "HSE06": {"program": "our DFT code", "charge": 0, "energy_eV": 3.7, "by_charge_with_fermi_level_at_valence_band_top_eV": {"+1": 3.25, "0": 3.7, "−1": 4.5}}, "rev-vdW-DF2": {"program": "VASP, shifted towards our DFT code", "charge": 0, "energy_eV": 3.09}, "agreement": {"on_the_sign": "they agree", "spread_eV": 0.61, "spread_as_percent_of_the_mean_size": 18}}, "explaining_quantities": {"about": "These are for the first supercell, and the charges that came out stable, except those whose energy is only an estimate. Each functional relaxes from the last one's structure, and stops once it's predicted to gain under 8 meV more (16 in r²SCAN, after its first step), so distances may be a few hundredths of an Å off its own minimum, or still the last one's. One k-point can split bonds that should be equal, by as much as 6% for a soft centre in a narrow gap, and so a splitting of that size doesn't show a real distortion. A guest's move off its site may be false too. Orbitals are Kohn–Sham ones at the supercell's one k-point, which misses the band edges, and count from that functional's own valence-band top with no correction for the cell's charge, so they aren't transition levels. The nearest atoms needn't all be bonded.", "host_band_edges_on_r²SCAN's_structure_with_the_mean_potentials_aligned": {"r²SCAN": {"valence_band_top_eV": 0.0, "conduction_band_bottom_eV": 0.79}, "HSE06": {"valence_band_top_eV": -0.26, "conduction_band_bottom_eV": 0.88}}, "host_static_permittivity_in_r²SCAN_principal_values": [11.7, 11.7, 11.7], "r²SCAN": {"moments_and_shares": "within VASP's atomic spheres", "nearest_atoms_of_the_replaced_atom_Å": {"Si": [2.35, 2.35, 2.36, 2.36]}, "by_charge": {"+2": {"is_settled": false, "nearest_atoms_Å": {"Si": [3.04, 3.06, 3.06, 3.09, 3.28, 3.31, 3.33, 3.75, 3.78]}, "guest_off_its_site_Å": 0.88, "largest_move_of_a_host_atom_Å": 1.01, "the_cell's_moment_μB": 0, "highest_filled_orbital": {"eV": -0.02, "percent_on_the_guest": 9}, "lowest_empty_orbital": {"eV": 0.43, "percent_on_the_guest": 7}}, "+1": {"nearest_atoms_Å": {"Si": [2.86, 2.87, 3.11, 3.11, 3.27, 3.27, 3.29, 3.29, 3.45, 3.45]}, "largest_move_of_a_host_atom_Å": 1.02, "the_cell's_moment_μB": 1, "moment_on_the_guest_μB": 0.03, "highest_filled_orbital": {"eV": 0.0, "percent_on_the_guest": 8}, "lowest_empty_orbital": {"eV": 0.37, "percent_on_the_guest": 9}}, "0": {"nearest_atoms_Å": {"Si": [2.88, 2.89, 3.04, 3.04, 3.26, 3.27, 3.29, 3.29, 3.43, 3.44]}, "guest_off_its_site_Å": 1.18, "largest_move_of_a_host_atom_Å": 1.05, "the_cell's_moment_μB": 0, "highest_filled_orbital": {"eV": 0.19, "percent_on_the_guest": 9}, "lowest_empty_orbital": {"eV": 0.8, "percent_on_the_guest": 5}}, "-1": {"nearest_atoms_Å": {"Si": [3.0, 3.01, 3.03, 3.03, 3.27, 3.27, 3.27, 3.28, 3.5, 3.5]}, "guest_off_its_site_Å": 1.14, "largest_move_of_a_host_atom_Å": 1.14, "the_cell's_moment_μB": 1, "moment_on_the_guest_μB": 0.01, "highest_filled_orbital": {"eV": 0.47, "percent_on_the_guest": 4}, "lowest_empty_orbital": {"eV": 0.89, "percent_on_the_guest": 4}}}}, "HSE06": {"moments_and_shares": "Hirshfeld's and Voronoi's, in our DFT code", "nearest_atoms_of_the_replaced_atom_Å": {"Si": [2.35, 2.35, 2.36, 2.36]}, "by_charge": {"+1": {"nearest_atoms_Å": {"Si": [2.85, 2.86, 3.08, 3.08, 3.26, 3.26, 3.28, 3.28, 3.44, 3.45]}, "largest_move_of_a_host_atom_Å": 1.0, "the_cell's_moment_μB": 1, "moment_on_the_guest_μB": 0.13, "highest_filled_orbital": {"eV": 0.02, "percent_on_the_guest": 8}, "lowest_empty_orbital": {"eV": 0.62, "percent_on_the_guest": 9}}, "0": {"nearest_atoms_Å": {"Si": [2.87, 2.87, 3.02, 3.03, 3.24, 3.25, 3.27, 3.27, 3.42, 3.43]}, "guest_off_its_site_Å": 1.19, "largest_move_of_a_host_atom_Å": 1.03, "the_cell's_moment_μB": 0, "highest_filled_orbital": {"eV": 0.19, "percent_on_the_guest": 9}, "lowest_empty_orbital": {"eV": 1.19, "percent_on_the_guest": 3}}, "-1": {"nearest_atoms_Å": {"Si": [3.0, 3.0, 3.05, 3.05, 3.25, 3.25, 3.25, 3.25, 3.46, 3.46]}, "guest_off_its_site_Å": 1.19, "largest_move_of_a_host_atom_Å": 1.15, "the_cell's_moment_μB": 1, "moment_on_the_guest_μB": 0.03, "highest_filled_orbital": {"eV": 0.58, "percent_on_the_guest": 3}, "lowest_empty_orbital": {"eV": 1.23, "percent_on_the_guest": 3}}}}, "DD-RSH-CAM": {"moments_and_shares": "Hirshfeld's and Voronoi's, in our DFT code", "nearest_atoms_of_the_replaced_atom_Å": {"Si": [2.35, 2.35, 2.36, 2.36]}, "by_charge": {"+1": {"nearest_atoms_Å": {"Si": [2.86, 2.86, 3.08, 3.08, 3.26, 3.26, 3.27, 3.28, 3.44, 3.44]}, "largest_move_of_a_host_atom_Å": 1.01, "the_cell's_moment_μB": 1, "moment_on_the_guest_μB": 0.12, "highest_filled_orbital": {"eV": -0.01, "percent_on_the_guest": 8}, "lowest_empty_orbital": {"eV": 0.6, "percent_on_the_guest": 9}}, "0": {"nearest_atoms_Å": {"Si": [2.87, 2.88, 3.03, 3.03, 3.23, 3.25, 3.27, 3.27, 3.41, 3.42]}, "guest_off_its_site_Å": 1.2, "largest_move_of_a_host_atom_Å": 1.03, "the_cell's_moment_μB": 0, "highest_filled_orbital": {"eV": 0.14, "percent_on_the_guest": 8}, "lowest_empty_orbital": {"eV": 1.17, "percent_on_the_guest": 3}}, "-1": {"nearest_atoms_Å": {"Si": [3.0, 3.0, 3.05, 3.06, 3.24, 3.25, 3.25, 3.25, 3.45, 3.45]}, "guest_off_its_site_Å": 1.2, "largest_move_of_a_host_atom_Å": 1.15, "the_cell's_moment_μB": 1, "moment_on_the_guest_μB": 0.03, "highest_filled_orbital": {"eV": 0.53, "percent_on_the_guest": 3}, "lowest_empty_orbital": {"eV": 1.19, "percent_on_the_guest": 3}}, "-2": {"nearest_atoms_Å": {"Si": [3.04, 3.04, 3.12, 3.13, 3.22, 3.22, 3.23, 3.23, 3.47, 3.48]}, "guest_off_its_site_Å": 1.2, "largest_move_of_a_host_atom_Å": 1.3, "the_cell's_moment_μB": 0, "highest_filled_orbital": {"eV": 0.56, "percent_on_the_guest": 2}, "lowest_empty_orbital": {"eV": 1.56, "percent_on_the_guest": 0}}}}}, "structure": {"host": {"relaxed_in": "r²SCAN", "relaxed_by": "our DFT code", "origin_choice": 2, "cell": {"a": 5.444}, "sites": [["Si", "8a", 0.125, 0.125, 0.125]], "starting_structure": "a measured one from the Crystallography Open Database"}, "defect_in_r²SCAN": {"supercell_vectors_Å": [[8.167, -8.167, 0.0], [8.167, 0.0, 8.167], [0.0, -8.167, 8.167]], "the_16_nearest_atoms_from_the_guest_by_charge_Å": {"+2, not settled": [["Si", -1.2, 2.39, 1.44], ["Si", 2.41, -1.23, 1.42], ["Si", -1.35, -1.41, -2.36], ["Si", 1.83, 1.79, -1.73], ["Si", -2.28, -2.32, -0.4], ["Si", -2.23, 0.51, 2.39], ["Si", 0.55, -2.26, 2.39], ["Si", -3.54, -0.83, 0.94], ["Si", -0.79, -3.58, 0.95], ["Si", -2.14, 0.61, -3.13], ["Si", 0.67, -2.17, -3.12], ["Si", -0.78, -0.82, 3.69], ["Si", -2.14, 3.3, -0.43], ["Si", 3.35, -2.18, -0.44], ["Si", 0.64, 3.32, 2.38], ["Si", 3.34, 0.61, 2.37]], "+1": [["Si", 1.97, -1.98, 0.64], ["Si", -1.98, 1.97, 0.67], ["Si", 1.22, 1.19, -2.6], ["Si", -1.19, -1.22, -2.61], ["Si", 0.0, 2.84, 1.63], ["Si", -2.84, 0.0, 1.63], ["Si", 0.02, -2.86, 1.63], ["Si", 2.86, -0.03, 1.62], ["Si", 1.36, 1.33, 2.87], ["Si", -1.33, -1.35, 2.88], ["Si", -2.61, -2.64, -1.26], ["Si", 2.65, 2.62, -1.26], ["Si", -2.73, 2.74, -1.32], ["Si", 2.8, -2.79, -1.29], ["Si", -4.04, -1.36, 0.12], ["Si", 0.02, -0.01, 4.27]], "0": [["Si", 1.98, -1.99, 0.64], ["Si", -2.0, 1.98, 0.68], ["Si", 1.21, 1.18, -2.52], ["Si", -1.18, -1.23, -2.52], ["Si", 0.0, 2.83, 1.63], ["Si", -2.84, -0.02, 1.62], ["Si", 2.86, -0.04, 1.62], ["Si", 0.02, -2.86, 1.62], ["Si", 1.35, 1.32, 2.86], ["Si", -1.33, -1.37, 2.87], ["Si", 2.65, 2.62, -1.28], ["Si", -2.62, -2.67, -1.28], ["Si", -2.72, 2.72, -1.33], ["Si", 2.78, -2.79, -1.3], ["Si", 1.37, 4.03, 0.12], ["Si", 0.02, -0.02, 4.27]], "-1": [["Si", 2.04, -2.05, 0.81], ["Si", -2.05, 2.04, 0.81], ["Si", -1.23, -1.23, -2.49], ["Si", 1.22, 1.22, -2.49], ["Si", 0.01, 2.81, 1.66], ["Si", -0.02, -2.82, 1.65], ["Si", 2.82, 0.01, 1.66], ["Si", -2.83, -0.02, 1.66], ["Si", 1.35, 1.35, 2.93], ["Si", -1.36, -1.36, 2.93], ["Si", 2.65, 2.65, -1.25], ["Si", -2.66, -2.66, -1.25], ["Si", 2.71, -2.73, -1.25], ["Si", -2.73, 2.72, -1.26], ["Si", 1.36, 4.05, 0.16], ["Si", 4.05, 1.36, 0.16]]}}}, "notes": {"on all the methods": ["Charges from +2 to −2 were calculated, in a supercell of 54 atoms whose images lie 11.5 Å apart. There, at one mean-value k-point, away from Γ, VASP relaxed 80 defect structures with PBEsol, and then, with r²SCAN, the best at each charge that the defect held. A relaxation stops, often at its first step in the second functional, once it is predicted to gain under 4 meV more in the first or 8 meV in the second (16 after its first step), and that gain is counted. One that runs out of steps may have up to 50 meV left. The size correction (after Kumagai and Oba) uses a static permittivity of 11.7. Of the structures in PBEsol, 60 began from random distortions, at charges of +2, +1, 0, −1 and −2. Where PBEsol left other forms near the best there, the lowest few were relaxed in r²SCAN too. Next, three in PBEsol began from the best structure of a nearby charge. Of the forms from PBEsol, the best with the guest on its site was also relaxed in r²SCAN, however high it lay, at +2. That stage found no clearly lower state that is counted. Since the first supercell's size can decide between close structures, four more of them, at charges of +2 and +1, were relaxed in r²SCAN in a larger one too. Of those, one gave no usable energy. No clearly lower state came of that.", "At a charge of +1, 0 and −1 the larger supercell changed the energy by far more than is usual, so the two cells may have relaxed to different structures, and the energies and levels there are less sure.", "Only the nearest neighbours are listed, so longer bonds may be left out.", "Every value leaves out spin–orbit coupling, which in r²SCAN narrows the host's gap by 0.02 eV (2%).", "The host was relaxed with its symmetry kept. On a coarser k-mesh that both codes took, VASP's gap with the supercell's PAW files differs from our DFT code's in HSE06 by +0.010 eV (+0.9%), and in DD-RSH-CAM by +0.034 eV (+3.1%).", "DD-RSH-CAM's share of exact exchange comes from the electronic permittivity in r²SCAN, and wasn't made self-consistent. Fitted to the screening in the random-phase approximation on r²SCAN's bands, its inverse range is 1.23 Å⁻¹.", "The search can still miss a lower structure. In 91 settled defects of a random sample, twelve further random starting structures at each charge that they held lowered the least energy at some Fermi level by over 0.1 eV in 11, in r²SCAN's first supercell. The median of those falls was 0.4 eV (17% of the gap), and the largest 1.9 eV. Counting unstable charges too, 27 of 424 states fell by over 0.1 eV. This record's values include no such further random structures.", "To scale any error here, 0.1 eV is 8.8% of this crystal's gap in HSE06. The tests and other runs of ours that the methods' notes cite mostly used earlier builds of the programs."], "on r²SCAN": ["Aligned by the mean electrostatic potential, HSE06's valence-band top lies 0.26 eV below r²SCAN's, and its conduction-band bottom 0.09 eV above r²SCAN's, whose gap is 0.79 eV with the supercell's settings. Unless it is said below, a deep level stays put while those edges move, so its depth changes by that edge's shift.", "With r²SCAN, VASP also relaxed the states that are stable or nearly so in a larger supercell, of 128 atoms whose images lie 15.4 Å apart, and corrected them likewise. That changed their energies by +0.52 eV at +2, +0.57 eV at +1, +0.73 eV at 0, +0.52 eV at −1 and +0.36 eV at −2. In that cell they and the perfect crystal were last relaxed with four k-points in place of one, which by itself changed their energies by up to 0.42 eV. The results include those changes, while the structures and the relaxation that follows a capture are the first cell's. Any other charge takes the change of the nearest one that was repeated. Counting from the valence-band top, the first cell alone gave (+2/+1) at 0.04 eV; (+1/0) at 0.38 eV; (0/−1) at 1.05 eV. Not all of that is settled. A still larger cell might move (+1/0), (0/−1) and the formation energy by up to as much again, either way.", "It isn't clear whether one of its orbitals shifts with a band edge from r²SCAN to HSE06, which leaves its level (+2/+1) unsettled.", "At a charge of −1, with one unpaired electron and 59% of the atoms' spin on four Si, it has 10 Si at 3.00 to 3.50 Å, where Si had 4 Si at 2.36 Å, and lies 1.1 Å off the site, and 2 Si atoms have moved 1.1 Å away from the defect's site. At a charge of 0, it has 10 Si at 2.88 to 3.44 Å, where Si had 4 Si at 2.36 Å, and lies 1.2 Å off the site, and 2 Si atoms have moved 1.0 Å away from the defect's site. At a charge of +1, with one unpaired electron and 41% of the atoms' spin on two Si, it has 10 Si at 2.86 to 3.45 Å, where Si had 4 Si at 2.36 Å, and lies 1.2 Å off the site, and 2 Si atoms have moved 1.0 Å away from the defect's site. At a charge of +2, it has 7 Si at 3.04 to 3.33 Å, where Si had 4 Si at 2.36 Å, and lies 0.9 Å off the site, and 3 Si atoms have moved 0.8 to 1.0 Å away from the defect's site.", "At a charge of +1 the defect can capture an electron from the conduction-band bottom, which frees 0.60 eV. The atoms then move, by 0.9 amu^½ Å in mass-weighted distance, and give 0.13 eV to phonons. By the forces that set off that motion, the phonons' mean energy is 39 meV. Any error in HSE06's gap passes into these energies. In our tests of an earlier version of this method in GaN, emission peaks were 0.15 to 0.9 eV too low, or 4 to 26% of its gap. In r²SCAN a larger supercell with four k-points makes the relaxation energy 46% lower. With those four the defect's level is a partly filled band, which can hide a real Jahn–Teller distortion, so that cell's value may itself be too low. Neither cell's value is known to be right. This capture's own is the first cell's, so it and the distance, Huang–Rhys factor, barrier and emission that go with it can't be trusted. The zero-phonon line doesn't depend on it.", "The spin isn't settled, since in the first supercell, with two unpaired electrons the charge of +2 lies only about 0.13 eV higher than with none.", "The energy at a charge of +2 turns on whether one of its orbitals shifts with a band edge from r²SCAN to HSE06, so neither that nor its levels are settled. Whether a charge more positive than +1 is stable isn't known, since that turns on an energy that this method can't give.", "These numbers aren't settled, and are only for information. With the Fermi level at the valence-band top, the formation energy came out at 4.27 eV at a charge of +2. Counted from the valence-band top, the runs put the level (+2/+1) at 0.08 eV.", "The supercell's shape and volume were held, and the strain around this Ba reaches its images, so the formation energies may be too high or too low.", "The chemical potentials rest on energies at 0 K in r²SCAN, by our DFT code, of the elements, the host and any competing phases, each relaxed within its symmetry and searched for lower magnetic states in small cells. Those phases were picked from lists of known and predicted crystals by earlier calculations and learned potentials' estimates, so one may have been missed. Unmeasured cells that seem to be only the host with a little of the guest weren't counted."], "on HSE06": ["Our DFT code then relaxed the perfect cell and seven of the defect's structures in HSE06, on the same lattice. The perfect cell's atoms hardly moved. The valence-band top is the perfect cell's highest level, moved by HSE06's step from its k-point to the true top, and the gap of 1.1 eV is HSE06's by our DFT code.", "At each structure's end our DFT code searched for a lower electronic state, with the net spin free. The atoms were held in that search, so it can miss a state that is lower only once they have moved. For the states that count it found none more than 0.03 eV lower.", "With r²SCAN, VASP also relaxed the states that are stable or nearly so in a larger supercell, of 128 atoms whose images lie 15.4 Å apart, and corrected them likewise. That changed their energies by +0.52 eV at +2, +0.57 eV at +1, +0.73 eV at 0, +0.52 eV at −1 and +0.36 eV at −2. In that cell they and the perfect crystal were last relaxed with four k-points in place of one, which by itself changed their energies by up to 0.42 eV. HSE06 wasn't run in that cell, and its energies at those charges are given the same changes. A still larger cell might move a level by up to as much again, either way. Any other charge takes the change of the nearest one that was repeated.", "As the Fermi level rises through the gap, the defect's charge goes from +1 to 0, then −1. (+1/0) lies 0.45 eV above the valence-band top and 0.69 eV below the conduction-band bottom. (0/−1) lies 0.79 eV above the valence-band top and 0.35 eV below the conduction-band bottom.", "Counting from the valence-band top, the study from r²SCAN's energies, in the same gap, has (+2/+1) at 0.08 eV; (+1/0) at 0.54 eV; (0/−1) at 0.83 eV. Not all of that study's levels are settled.", "At a charge of −1, with one unpaired electron and 43% of the atoms' spin on four Si, it has 10 Si at 3.00 to 3.46 Å, where Si had 4 Si at 2.36 Å, and lies 1.2 Å off the site, and 2 Si atoms have moved 1.1 Å away from the defect's site. At a charge of 0, it has 10 Si at 2.87 to 3.43 Å, where Si had 4 Si at 2.36 Å, and lies 1.2 Å off the site, and 2 Si atoms have moved 1.0 Å away from the defect's site. At a charge of +1, with one unpaired electron and 43% of the atoms' spin on two Si and one Ba, it has 10 Si at 2.85 to 3.45 Å, where Si had 4 Si at 2.36 Å, and lies 1.2 Å off the site, and 2 Si atoms have moved 1.0 Å away from the defect's site.", "At a charge of +2 it can rearrange, but the best such structure that was found misses being stable by 0.02 eV where it comes nearest: it has 7 Si at 3.03 to 3.29 Å, where Si had 4 Si at 2.36 Å, and lies 0.9 Å off the site, and 3 Si atoms have moved 0.8 to 1.0 Å away from the defect's site.", "The defect's own relaxation in HSE06 gained 0.02 eV at +2, 0.01 eV at +1, 0.01 eV at 0, 0.01 eV at −1 and 0.01 eV at −2.", "At a charge of +1 the defect can capture an electron from the conduction-band bottom, which frees 0.69 eV. The atoms then move, by 1.0 amu^½ Å in mass-weighted distance, and give 0.07 eV to phonons. They relax too little within the cell for the phonons' energy to be told from noise. Any error in HSE06's gap passes into these energies. This hybrid's light, as it's calculated here, wasn't checked against measurement. In r²SCAN a larger supercell with four k-points makes the relaxation energy 46% lower. With those four the defect's level is a partly filled band, which can hide a real Jahn–Teller distortion, so that cell's value may itself be too low. Neither cell's value is known to be right. This capture's own is the first cell's, so it and the distance, Huang–Rhys factor, barrier and emission that go with it can't be trusted. The zero-phonon line doesn't depend on it."], "on DD-RSH-CAM": ["Our DFT code then relaxed the perfect cell and seven of the defect's structures in DD-RSH-CAM, on the same lattice. The perfect cell's atoms hardly moved. The valence-band top is the perfect cell's highest level, moved by DD-RSH-CAM's step from its k-point to the true top, and the gap of 1.1 eV is DD-RSH-CAM's by our DFT code. DD-RSH-CAM's share of exact exchange falls from 100% at short range to 8% at long range, which is the inverse of the crystal's electronic permittivity, and is half way between at 0.4 Å.", "At each structure's end our DFT code searched for a lower electronic state, with the net spin free. The atoms were held in that search, so it can miss a state that is lower only once they have moved. For the states that count it found none more than 0.03 eV lower.", "With r²SCAN, VASP also relaxed the states that are stable or nearly so in a larger supercell, of 128 atoms whose images lie 15.4 Å apart, and corrected them likewise. That changed their energies by +0.52 eV at +2, +0.57 eV at +1, +0.73 eV at 0, +0.52 eV at −1 and +0.36 eV at −2. In that cell they and the perfect crystal were last relaxed with four k-points in place of one, which by itself changed their energies by up to 0.42 eV. DD-RSH-CAM wasn't run in that cell, and its energies at those charges are given the same changes. A still larger cell might move a level by up to as much again, either way. Any other charge takes the change of the nearest one that was repeated.", "As the Fermi level rises through the gap, the defect's charge goes from +1 to 0, then −1, then −2. (+1/0) lies 0.43 eV above the valence-band top and 0.66 eV below the conduction-band bottom. (0/−1) lies 0.75 eV above the valence-band top and 0.34 eV below the conduction-band bottom. (−1/−2) lies 1.08 eV above the valence-band top and 0.01 eV below the conduction-band bottom.", "Counting from the valence-band top, the study from r²SCAN's energies, in HSE06's gap of 1.1 eV, has (+2/+1) at 0.08 eV; (+1/0) at 0.54 eV; (0/−1) at 0.83 eV. That puts (+2/+1) 1.06 eV, (+1/0) 0.60 eV and (0/−1) 0.31 eV below HSE06's conduction-band bottom. Not all of that study's levels are settled.", "At a charge of −2, it has 10 Si at 3.04 to 3.48 Å, where Si had 4 Si at 2.36 Å, and lies 1.2 Å off the site, and 2 Si atoms have moved 1.3 Å away from the defect's site. At a charge of −1, with one unpaired electron and 41% of the atoms' spin on four Si, it has 10 Si at 3.00 to 3.45 Å, where Si had 4 Si at 2.36 Å, and lies 1.2 Å off the site, and 2 Si atoms have moved 1.1 to 1.2 Å away from the defect's site. At a charge of 0, it has 10 Si at 2.87 to 3.42 Å, where Si had 4 Si at 2.36 Å, and lies 1.2 Å off the site, and 2 Si atoms have moved 1.0 Å away from the defect's site. At a charge of +1, with one unpaired electron and 47% of the atoms' spin on three Si and one Ba, it has 10 Si at 2.86 to 3.44 Å, where Si had 4 Si at 2.36 Å, and lies 1.2 Å off the site, and 2 Si atoms have moved 1.0 Å away from the defect's site.", "At a charge of +2 it can rearrange, but the best such structure that was found misses being stable by 0.03 eV where it comes nearest: it has 7 Si at 3.03 to 3.29 Å, where Si had 4 Si at 2.36 Å, and lies 0.9 Å off the site, and 3 Si atoms have moved 0.8 to 1.0 Å away from the defect's site.", "The defect's own relaxation in DD-RSH-CAM gained 0.01 eV at +2, 0.01 eV at +1, 0.01 eV at 0, 0.02 eV at −1 and 0.01 eV at −2.", "At a charge of +1 the defect can capture an electron from the conduction-band bottom, which frees 0.66 eV. The atoms then move, by 1.0 amu^½ Å in mass-weighted distance, and give 0.06 eV to phonons. They relax too little within the cell for the phonons' energy to be told from noise. Any error in DD-RSH-CAM's gap passes into these energies. This hybrid's light, as it's calculated here, wasn't checked against measurement. In r²SCAN a larger supercell with four k-points makes the relaxation energy 46% lower. With those four the defect's level is a partly filled band, which can hide a real Jahn–Teller distortion, so that cell's value may itself be too low. Neither cell's value is known to be right. This capture's own is the first cell's, so it and the distance, Huang–Rhys factor, barrier and emission that go with it can't be trusted. The zero-phonon line doesn't depend on it.", "That near the conduction-band bottom, and at so high a charge, (−1/−2) may not lie in the gap at all, given the error of the correction for the cell's size."]}, "run_times": ["HSE06 single point, with a search for lower states, in our DFT code (54 atoms): 11 s on one H100.", "HSE06 relaxation, with a search for lower states, in our DFT code (54 atoms): 17 s on one H200.", "HSE06 band edges of the host in our DFT code (2 atoms): 4 s on 16 vCPUs (AMD EPYC).", "HSE06 relaxation, with a search for lower states, in our DFT code, 7 runs (54 atoms): 65 to 462 s each on 8 vCPUs (AMD EPYC).", "DD-RSH-CAM single point, with a search for lower states, in our DFT code (54 atoms): 16 s on one H100.", "DD-RSH-CAM relaxation, with a search for lower states, in our DFT code (54 atoms): 11 s on one H100.", "DD-RSH-CAM band edges of the host in our DFT code (2 atoms): 5 s on 16 vCPUs (AMD EPYC).", "DD-RSH-CAM relaxation, with a search for lower states, in our DFT code, 7 runs (54 atoms): 82 to 534 s each on 8 vCPUs (AMD EPYC, Intel Xeon).", "HSE06 single point, with a search for lower states, in our DFT code (54 atoms): 24 s on 8 vCPUs (AMD EPYC).", "DD-RSH-CAM single point, with a search for lower states, in our DFT code (54 atoms): 28 s on 8 vCPUs (AMD EPYC).", "HSE06 single point of a reference in our DFT code, 2 runs (1 to 2 atoms): 7 to 9 s each on 8 vCPUs (AMD EPYC).", "r²SCAN single point, with a search for lower states, in our DFT code, 5 runs (54 atoms): 26 to 39 s each on 8 vCPUs (AMD EPYC).", "r²SCAN single point of a reference in our DFT code, 2 runs (1 to 2 atoms): 3 s each on 8 vCPUs (AMD EPYC).", "G₀W₀ of the host in our DFT code (2 atoms): 4 s on 32 vCPUs (AMD EPYC).", "G₀W₀ of a doped supercell in our DFT code (54 atoms): 30 s on 16 vCPUs (AMD EPYC)."]}